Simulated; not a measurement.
{"formula": "K2UZr2Se6", "space_group": "C2/m", "property": "magnetic ground state among collinear orders", "method": {"name": "r²SCAN+rVV10", "program": "dft", "known_error": "On compounds of Ce, Yb and the actinides in our tests, it told rightly whether a magnet has a net moment or is an antiferromagnet in 29 of 41, and gave moments to 30 of 43 that have no magnetic order. Its competing phases and elements may have used any of our builds. Put on one zero, their energies agreed within 0.13 meV per atom in nine of ten, but about one magnetic run in fifty ended in another state."}, "notes": ["The moments are spins alone, and a site's is that within a sphere whose radius is about 0.4 of its atom's shortest bond.", "The values with spin–orbit coupling rest on a further run, with no atom moved and the spins started along c. All the others leave it out. A small change in an actinide's spin doesn't show that the coupling matters little.", "A partly filled 5f shell has several states in r²SCAN, and a calculation can end in one that is up to 0.1 eV per atom above the lowest, with another gap and another ranking of the magnetic orders. In our tests, r²SCAN's volumes for metals with moments on uranium ran from 4% too small to 7% too large.", "The moments on uranium are the spins alone, without the orbital moment, which opposes the spin and is usually as large or larger. The real moments on uranium, and their order, may be quite different, and in many such metals they vanish.", "DFT can miss strong correlation in the 5f bands of uranium, so the real states at the Fermi level may be quite different.", "r²SCAN+rVV10 can give a metal moments that are too large, or that the real one lacks, and can choose the wrong order."], "caution": "Some of these results are doubtful; see the notes after them.", "structure": {"cell": {"a": 6.809, "b": 11.904, "c": 8.105, "beta": 105.87}, "sites": [["K", "4g", 0, 0.1621, 0], ["U", "2c", 0, 0, 0.5], ["Zr", "4h", 0, 0.3329, 0.5], ["Se", "4i", 0.2882, 0, 0.2945], ["Se", "8j", 0.2416, 0.1747, 0.7046]], "relaxed_in": "r²SCAN+rVV10", "starting_structure": "a calculated one from the Alexandria database"}, "values": {"magnetic_order": "antiferromagnetic", "kind_of_order_is_decided_in_this_method": false, "net_moment_μB_per_formula_unit": 0.0, "site_moments_μB": {"U": [2.42, -2.42], "Zr": [0.29, -0.29]}, "with_spin_orbit": {"sizes_of_spin_moments_μB": {"U": 2.26, "Zr": 0.28}}, "without_it_on_the_same_k_points": {"sizes_of_spin_moments_μB": {"U": 2.41, "Zr": 0.28}}, "list_of_orders": [{"order": "the ground state's order (spins opposed in none of the U–U pairs at 6.81 Å, none at 6.86 Å and all at 8.10 Å)", "energy_meV_per_magnetic_atom": -1.2}, {"order": "parallel spins", "energy_meV_per_magnetic_atom": 0}, {"order": "spins opposed in all of the U–U pairs at 6.81 Å, half at 6.86 Å and none at 8.10 Å", "energy_meV_per_magnetic_atom": 6.2}, {"order": "spins opposed in all of the U–U pairs at 6.81 Å, half at 6.86 Å and all at 8.10 Å", "energy_meV_per_magnetic_atom": 6.7}]}, "ground_state": {"method": "r²SCAN+rVV10", "program": "dft", "energy_above_hull_meV_per_atom": 27}, "notes_on_the_results": {"notes": ["By their coarse meshes of k-points, the list's energies can be several meV off.", "The magnetic order is undecided, since the lowest states are too close to rank with confidence. One of them has a net moment of 3.8 μB per formula unit, and the values are for another. Spins are parallel out to 6.86 Å, and opposed in all of the U–U pairs at 8.10 Å and in all at 9.05 Å. The spins form alternating (001) layers, 7.8 Å apart. With its spins parallel, the net moment is 3.77 μB per formula unit, which counts the spin outside the spheres too.", "This is the lowest state found from eight collinear starts. The list's distances and energies, per U, are from rougher runs with fewer k-points, on the structure relaxed from parallel spins. With the full k-points, and relaxed only where that promised a gain, this state lies 2.6 meV per U below parallel spins. Relaxing this order promised next to no gain, so its structure is the one to which the parallel start relaxed. The list leaves out further states, from +11.7 up."]}}